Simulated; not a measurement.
{"formula": "WMo3Te4S4", "space_group": "P-6m2", "property": "Bader charges", "method": {"name": "r²SCAN+rVV10, with Bader's analysis of the density", "program": "our DFT code", "known_error": "In our tests on over 100 crystals, our DFT code's and VASP's mean charges of an element differed by 0.01 e in the median, and by about 0.3 e at most, in perchlorates, where our DFT code's match a calculation with all the electrons."}, "notes": ["Sites are numbered by element in the order of the structure's list, and are given only where an element's atoms differ by 0.05 e or more.", "A Bader charge is not an oxidation state: in a salt it's usually smaller, and in an alloy it also counts how the atoms share the space.", "Our own script averages the atoms' charges, and gives any maximum of the density on a bond between two like atoms of a non-metal or metalloid to those atoms.", "Electrons between the atoms, as in an electride, count as an atom's unless the density has a maximum there.", "The values leave out spin–orbit coupling."], "caution": "The crystal's structure or ground state is in some doubt; see the notes after the results.", "values": {"mean_charges_e": {"W": 1.5, "Mo": 0.85, "Te": -0.27, "S": -0.74}, "charges_of_unlike_sites_e": {"Mo1": 1.36, "Mo2": 0.6, "S1": -0.77, "S2": -0.71}, "mean_basin_volumes_Å3": {"W": 13.7, "Mo": 14.6, "Te": 27.7, "S": 22.5}}, "structure": {"cell": {"a": 3.338, "c": 26.747}, "sites": [["W", "1a", 0, 0, 0], ["Mo", "1b", 0, 0, 0.5], ["Mo", "2h", "1/3", "2/3", 0.2507], ["Te", "2g", 0, 0, 0.1806], ["Te", "2g", 0, 0, 0.3208], ["S", "2h", "1/3", "2/3", 0.0564], ["S", "2h", "1/3", "2/3", 0.4437]], "relaxed_in": "r²SCAN+rVV10", "starting_structure": "a calculated one from the Alexandria database"}, "ground_state": {"method": "r²SCAN+rVV10", "program": "our DFT code", "energy_above_hull_meV_per_atom": 87, "magnetic_order": "none"}, "notes_on_the_results": {"notes": ["The remaining notes are on the crystal's structure and ground state.", "The ground state's bands, in r²SCAN+rVV10, touch or overlap only slightly, and that functional can close a real gap.", "Spin–orbit coupling takes the ground state's density of states at the Fermi level from 0.10 to 0.12 per eV per atom."]}, "run_times": {"this_property": ["Our DFT code, r²SCAN+rVV10 single point with Bader charges (12 atoms, 450 k-points): 79 s on 4 vCPUs (AMD EPYC)."]}}